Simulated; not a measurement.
{"film": "amorphous Ga₂O₃", "guest": "Ni", "charge": "+2", "method": "Plane-wave PAW DFT in our DFT code, at Γ, in fixed periodic cells with one added atom of the guest. Many starts were proposed by a learned potential, and r²SCAN found every structure here, with a cutoff of 330 eV, coarse grids and a held total spin. Energies are single points at those structures, with a free spin and the program's search for lower electronic states, in r²SCAN, r²SCAN+rVV10 and PBEsol at 570 eV, and in HSE06 and DD-PBE0 at 510 eV. (The cutoffs are smooth, and the program's warnings quote their upper ends, 10% higher.) Another method may prefer another site, spin or path than r²SCAN's. DD-PBE0 is PBE0 with 1/ε∞ of exact exchange, here 0.29. A full shell with a wide gap was tested for a magnetic state only in r²SCAN. There is no spin–orbit coupling, and no thermal or zero-point term. A cell's highest filled and lowest empty Kohn–Sham levels are given where they lie at the guest, shifted for its images, which can put them outside the gap.", "cells": "The film is modelled by 6 periodic cells, with no surface, which were chosen from 8 for a low energy and a wide gap. First the learned potential PET-MAD-S 1.6 quenched them from the melt at a median rate of about 50 K/ps, with springs to keep hot anions from pairing. r²SCAN, in an earlier build of our DFT code, then aged each by keeping whichever of over 100 local disturbances lowered it, and r²SCAN+rVV10 relaxed it to zero stress. This record uses 2 of them.", "check_against_measurements": "This film and charge haven't been checked. In the method's main check, which it missed, singly charged ions' barriers in SiO₂ and As₂Se₃ were about a quarter too low. Six looser comparisons were from 56% too low to 31% too high, and four disputed or doubtful measurements were missed by factors of 2 to 9.", "known_errors": "Cells' barriers scatter by a median 21% of their mean. A missed chain leaves a barrier too high, and a missed site too low. Searched twice as hard from another seed, 11 barriers under 2.8 eV moved by a mean of 7% (37% at worst). Higher ones are usually too high: 11 moved by a mean of 12% (39% at worst), mostly downwards. The RPA, at r²SCAN's structures, differed from 113 full shells' barriers by a mean of 4%, and VASP's r²SCAN from 14 barriers by 1%. In cells four times as large, 9 barriers at charge +1 moved by a mean of 1.4%, and 3 other saddles weren't found again. Real films have rarer and deeper traps, and other defects, than a few small cells do.", "film_alone": {"atoms_in_a_cell": {"Ga": 42, "O": 63}, "density_g_per_cm3": 5.33, "r²SCAN_permittivity_at_Γ_as_a_median_of_three_cells": {"static": 11.27, "optical": 3.47}, "gap_at_Γ_eV": {"r²SCAN": 2.6, "r²SCAN+rVV10": 2.55, "PBEsol": 1.95, "HSE06": 3.78, "DD-PBE0": 4.93}}, "definitions": "A cell's barrier is the highest top on the lowest chain of hops found that takes the guest from its lowest site to a site at least 10 Å away, and counts from the lowest site. The search, in r²SCAN, pulled the guest from the low sites in many directions, ran elastic bands between some of them, converged the saddles that mattered, and relaxed to both sides of each. The other methods were run only at the first site and r²SCAN's one or two highest tops, so they can miss their own highest. It's that atom's own barrier, with no field and no other defect. The charge is the whole cell's, and the barrier has no correction for its images. The film's strain energy is that of its atoms as they stand, with the guest taken away, over the untouched film. Its lasting change compares the last site with the first, each emptied and relaxed. Two of the film's atoms count as bonded up to 0.33 Å over their covalent radii's sum, unless both are Si, Ge, B or P and they share two or more N, O or C neighbours. A bond is listed as broken or made only if their distance also changes by over 0.5 Å, and a metal's contacts with metals, Si or Ge aren't listed.", "this_charge's_mean_energy_over_the_stablest_at_mid-gap_eV": {"r²SCAN": 0.0, "HSE06": 0.0}, "methods_spread_percent_of_r²SCAN's": 5, "methods_agree_on_the_cells'_order": true, "rates": {"about": "log₁₀ of the rate a second of such a move, from each method's mean barrier, with an assumed prefactor of 10¹³ a second, no field, and the film and the charge unchanged. An error of 0.2 eV is 1.5 powers of ten at 400 °C.", "100 °C": {"r²SCAN": -22.7, "r²SCAN+rVV10": -22.9, "PBEsol": -21.0, "HSE06": -22.7, "DD-PBE0": -22.7, "r²SCAN's_slowest_and_fastest_cells": [-28.3, -17.0]}, "400 °C": {"r²SCAN": -6.8, "r²SCAN+rVV10": -6.9, "PBEsol": -5.9, "HSE06": -6.8, "DD-PBE0": -6.8, "r²SCAN's_slowest_and_fastest_cells": [-9.9, -3.6]}}, "by_cell": {"cell 1": {"search": "28 paths that a learned potential proposed, 539 pulls and 23 bands met 218 sites and 64 converged saddles, in 18,948 force calls, of which the last 4,773 gained little or nothing. It had gone on from a lower site that was found after it first ended.", "r²SCAN": {"lowest_site": {"film's_bonds_changed": {"broken": {"Ga–O": 7}, "made": {"Ga–O": 5}}, "neighbours_Å": "O 1.95, O 2.00, O 2.01, O 2.03, O 2.33, O 2.49", "guest's_Bader_charge_e": 1.29, "cell's_moment_μB": 2.0, "guest's_Hirshfeld_moment_μB": 1.67, "highest_filled_level": {"over_the_film's_valence_edge_eV": 0.26, "share_on_the_guest": 0.39}, "film's_strain_energy_eV": 2.66}, "highest_top": {"distance_from_the_lowest_site_Å": 5.1, "film's_bonds_changed_since_then": {"broken": {"Ga–O": 5}, "made": {"Ga–O": 6}}, "neighbours_Å": "O 1.92, O 1.96, O 1.96, O 2.08, O 2.49, Ga 2.52", "guest's_Bader_charge_e": 1.17, "cell's_moment_μB": 2.0, "guest's_Hirshfeld_moment_μB": 1.59, "highest_filled_level": {"over_the_film's_valence_edge_eV": -0.28, "share_on_the_guest": 0.54}, "lowest_empty_level": {"over_the_film's_valence_edge_eV": 1.85, "share_on_the_guest": 0.53}, "film's_strain_energy_eV": 3.12}, "hops": [{"top_eV": 2.53, "neighbours_at_the_top_Å": "O 1.85, O 1.97, O 2.05, O 2.24", "next_site_eV": 1.14, "neighbours_there_Å": "O 1.96, O 2.02, O 2.07, O 2.08, O 2.13, O 2.44", "guest_moves_Å": 2.7, "film's_largest_move_Å": 1.9, "lesser_sites_passed": 2}, {"top_eV": 1.56, "neighbours_at_the_top_Å": "O 1.98, O 2.02, O 2.07, O 2.08, O 2.11, O 2.50", "next_site_eV": 0.49, "neighbours_there_Å": "O 2.02, O 2.03, O 2.03, O 2.08, O 2.12, O 2.28", "guest_moves_Å": 0.1, "film's_largest_move_Å": 1.6, "lesser_sites_passed": 1}, {"top_eV": 3.0, "neighbours_at_the_top_Å": "O 1.84, O 1.91, O 2.08, O 2.30, O 2.32, Ga 2.59", "next_site_eV": 2.62, "neighbours_there_Å": "O 1.83, O 1.91, O 1.93, O 2.21, Ga 2.49", "guest_moves_Å": 3.0, "film's_largest_move_Å": 1.3, "lesser_sites_passed": 2}, {"top_eV": 3.06, "neighbours_at_the_top_Å": "O 1.92, O 1.96, O 1.96, O 2.08, O 2.49, Ga 2.52", "next_site_eV": 2.03, "neighbours_there_Å": "O 1.93, O 1.99, O 1.99, O 2.01, O 2.04", "guest_moves_Å": 2.2, "film's_largest_move_Å": 1.4, "lesser_sites_passed": 1}, {"top_eV": 2.94, "neighbours_at_the_top_Å": "O 1.94, O 2.01, O 2.09, O 2.12, Ga 2.44", "next_site_eV": 0.1, "neighbours_there_Å": "O 1.92, O 1.98, O 2.02, O 2.03", "guest_moves_Å": 3.5, "film's_largest_move_Å": 1.2, "lesser_sites_passed": 2}, {"top_eV": 1.63, "neighbours_at_the_top_Å": "O 1.96, O 2.02, O 2.06, O 2.23, O 2.31", "next_site_eV": 1.61, "neighbours_there_Å": "O 1.96, O 2.04, O 2.08, O 2.19, O 2.20", "guest_moves_Å": 2.1, "film's_largest_move_Å": 0.8}], "film's_bonds_changed_at_the_end": {"broken": {"Ga–O": 5}, "made": {"Ga–O": 5}}, "lasting_change_in_the_film_eV": -0.57}}}, "run_times": ["further relaxations at one charge, in r²SCAN at the searches' cutoff, in our DFT code, 2 runs (106 atoms): 99 to 107 s each on one H100.", "a stretch of the search for hops, in r²SCAN at the searches' cutoff, in our DFT code, 6 runs (106 atoms): 787 to 1,575 s each on one H100.", "searches for saddles and their ends with a learned potential, and not DFT, 6 runs (106 atoms): 398 to 601 s each on one shared H100.", "saddles from proposed paths, in r²SCAN at the searches' cutoff, in our DFT code, 3 runs (106 atoms): 267 to 402 s each on one H100.", "bands that could complete a lower chain, in r²SCAN at the searches' cutoff, in our DFT code, 3 runs (106 atoms): 67 to 103 s each on one H100.", "relaxations of the film with the guest taken out, in r²SCAN at the searches' cutoff, in our DFT code, 3 runs (105 atoms): 157 to 369 s each on 4 vCPUs (AMD EPYC, AMD EPYC 9755).", "single points in r²SCAN, with the search for lower states, in our DFT code, 9 runs (105 to 106 atoms): 76 to 835 s each on 8 vCPUs (AMD EPYC 9755, Intel Xeon 6975P-C).", "single points in r²SCAN, then r²SCAN+rVV10, then PBEsol, with the search for lower states, in our DFT code, 5 runs (106 atoms): 183 to 361 s each on 8 vCPUs (AMD EPYC, AMD EPYC 9755, Intel Xeon 6975P-C).", "single points in HSE06, then DD-PBE0, with the search for lower states, in our DFT code, 4 runs (106 atoms): 30 to 46 s each on one H100.", "single points in HSE06, then DD-PBE0, with the search for lower states, in our DFT code (106 atoms): 1,137 s on 16 vCPUs (Intel Xeon 6975P-C)."]}